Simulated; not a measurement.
{"formula": "SrMg2Cd4", "space_group": "I4/mmm", "property": "relaxed structure and formation energy", "method": {"name": "r²SCAN", "program": "dft", "known_error": "On alloys and other crystals with few anions or none in our tests, it missed measured formation enthalpies by 0.05 eV per atom and volumes by 1.5% on average. Its competing phases and elements may have used any of our builds. Put on one zero, their energies agreed within 0.13 meV per atom in nine of ten, but about one magnetic run in fifty ended in another state."}, "notes": ["A learned potential took the relaxation's first steps, and DFT finished it. No distortion of lower symmetry was looked for, except any that an order of spins or orbitals brings, so the crystal may be unstable against one.", "The hull is built from a list of measured and predicted phases of these elements, in the same method. Most of those were relaxed by a learned potential and then loosely by DFT, which in a few left the potential's cell as it was.", "The states at the Fermi level are averaged over about 0.1 eV.", "The formation energy is relative to fcc Sr (ferromagnetic in r²SCAN, unlike the real metal; the moments lower that metal by about 8 meV per Sr atom), hcp Mg and hcp Cd.", "Our list of phases has no other structure of this formula, so none was compared."], "values": {"formation_energy_eV_per_atom": -0.259, "energy_above_hull_meV_per_atom": 0, "cohesive_energy_eV_per_atom": 1.62, "band_gap_eV": 0.0, "states_at_fermi_level_per_eV_per_atom": 0.27, "unenhanced_sommerfeld_coefficient_mJ_per_K2_per_mol_of_atoms": 0.63, "density_g_per_cm3": 5.82, "volume_Å3_per_atom": 23.89, "magnetic_order": "none", "dimensions_of_bonding": 3, "is_polar": false, "nearest_neighbours_Å": {"Cd–Cd": 2.89, "Mg–Mg": 2.94, "Sr–Cd": 3.29}, "neighbours": {"Sr": "12 Cd (4 at 3.29 and 8 at 3.58 Å)", "Mg": "2 Mg at 2.94 Å and 8 Cd at 3.11 Å", "Cd": "4 Cd (2 at 2.89 and 2 at 3.19 Å), 4 Mg at 3.11 Å and 3 Sr (1 at 3.29 and 2 at 3.58 Å)"}, "lowest_mixture_of_other_formulas": [{"formula": "Sr3Mg2Cd9", "space_group": "Immm", "share_of_atoms": 0.56, "formation_energy_eV_per_atom": -0.307, "structure_is_from": "Alexandria"}, {"formula": "Mg2Cd", "space_group": "P-62m", "share_of_atoms": 0.223, "formation_energy_eV_per_atom": -0.092, "structure_is_from": "Alexandria"}, {"formula": "Sr2Mg5Cd12", "space_group": "R-3m", "share_of_atoms": 0.217, "formation_energy_eV_per_atom": -0.21, "structure_is_from": "Alexandria"}], "energy_above_that_mixture_meV_per_atom": -21}, "structure": {"cell": {"a": 7.544, "c": 5.876}, "sites": [["Sr", "2a", 0, 0, 0], ["Mg", "4d", 0, 0.5, 0.25], ["Cd", "8h", 0.3088, 0.3088, 0]], "relaxed_in": "r²SCAN", "before_relaxation": {"source": "a calculated one from the Open Quantum Materials Database", "space_group": "I4/mmm", "cell": {"a": 7.567, "c": 5.902}, "sites": [["Sr", "2a", 0, 0, 0], ["Mg", "4d", 0, 0.5, 0.25], ["Cd", "8h", 0.3073, 0.3073, 0]]}}, "notes_on_the_results": {"notes": ["The relaxed crystal is itself among the listed phases, one from OQMD.", "No lower state came from starting with parallel spins."]}, "run_times": {"relaxation_and_ground_state": ["The learned potential PET-MAD, first guess at the structure, which DFT may not use (7 atoms): 18 s on 4 vCPUs (AMD EPYC).", "r²SCAN single point, 5 runs (7 atoms): from 6 s (192 k-points, light settings) to 15 s (192 k-points, spin-polarised, light settings) on 4 vCPUs (Intel Xeon), summing to 54 s.", "r²SCAN relaxation (7 atoms, 256 k-points, 4 steps): 10 s on 4 vCPUs (Intel Xeon).", "r²SCAN relaxation (7 atoms, 9×9×9 k-mesh, 4 steps): 9 s on 16 vCPUs (Intel Xeon).", "r²SCAN single point with band energies (7 atoms, 256 k-points, bands at 146 k-points): 31 s on 4 vCPUs (Intel Xeon).", "Together these used 9.9 vCPU-minutes."]}}